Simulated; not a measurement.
{"formula": "Cu2CdSiSe4", "space_group": "Pmn2_1", "property": "Pockels effect", "method": {"name": "r²SCAN perturbation theory for χ⁽²⁾, the Raman tensors, the Born charges and the vibrations at Γ, in a clamped cell at 0 K and at low optical frequency", "program": "The DFT code, with our own scripts for combining those by Veithen, Gonze and Ghosez's formula", "known_error": "In our tests on three crystals whose gaps in r²SCAN are under 1.5 eV, CdSe's r was 0.9 times the measured one, GaAs's 1.4 times, and CuCl's had the wrong sign."}, "notes": ["r is in Voigt's notation, with x, y and z along a, b and c. Symmetry gives the entries that aren't listed, and all change sign in the inverted crystal.", "Each largest value is over all polarisations of the light and directions of the field. The field's sense, which isn't given, is the one that makes r positive, and its parts' signs follow that.", "A field E changes the refractive index n by −n³rE/2.", "Copper's filled 3d levels lie too high in r²SCAN, which often makes the gap far too narrow, so the electrons' response may be several times too large.", "The remaining notes are on the crystal's structure and ground state.", "r²SCAN puts Cu's and Ag's filled d levels too high, so such a compound's gap is typically 0.6 to 1.1 eV too narrow, and can close."], "structure": {"cell": {"a": 8.016, "b": 6.809, "c": 6.569}, "sites": [["Cu", "4b", 0.2521, 0.1755, 0], ["Cd", "2a", 0, 0.6514, 0.0052], ["Si", "2a", 0, 0.3218, 0.5073], ["Se", "2a", 0, 0.2924, 0.1576], ["Se", "2a", 0, 0.6474, 0.6003], ["Se", "4b", 0.2277, 0.1572, 0.635]], "relaxed_in": "r²SCAN", "starting_structure": "a calculated one from the Materials Project"}, "values": {"largest_r_pm_per_V": 2.33, "largest_n3r_pm_per_V": 56.5, "largest_n3r_over_the_permittivity_along_the_field_pm_per_V": 5.2, "of_the_largest_r": {"light_polarised": "along c", "field": "along c", "electrons_part_pm_per_V": 1.82, "ions_part_pm_per_V": 0.51, "clamped_permittivity_along_the_field": 10.8, "vibrations_that_give_most": [{"frequency_cm-1": 193, "part_pm_per_V": 0.52, "kinetic_energy": "77% on Se and 12% on Cd"}, {"frequency_cm-1": 164, "part_pm_per_V": 0.46, "kinetic_energy": "75% on Se, 13% on Cu and 11% on Cd"}, {"frequency_cm-1": 153, "part_pm_per_V": -0.31, "kinetic_energy": "44% on Se and 43% on Cu"}]}, "r_pm_per_V": {"r33": 2.33, "r23": -1.37, "r42": -1.08, "r13": -1.05, "r51": -1.02}, "electrons_parts_pm_per_V": {"r33": 1.82, "r23": -0.59, "r42": -0.57, "r13": -0.62, "r51": -0.59}, "ions_parts_pm_per_V": {"r33": 0.51, "r23": -0.78, "r42": -0.51, "r13": -0.43, "r51": -0.43}, "refractive_indices_for_light_polarised": {"along a": 2.817, "along b": 2.852, "along c": 2.893}}, "ground_state": {"method": "r²SCAN", "program": "dft", "energy_above_hull_meV_per_atom": 0, "magnetic_order": "none"}, "notes_on_the_results": {"notes": ["The electrons' response keeps r²SCAN's own gap, which is about 0.8 eV on its k-mesh, though a mesh can miss the band edges. The cell is clamped, as above its acoustic resonances, so the part that a piezoelectric strain adds is left out.", "The product n³r is largest for about the same light and field as r.", "The ratio of n³r to the clamped permittivity along the field is largest for about the same light and field as r."]}, "run_times": {"this_property": ["r²SCAN DFPT Raman tensors and χ⁽²⁾ with their ground state (16 atoms, 48 k-points, 336-point k-mesh for the density and further k-points of its own for the field's response): 28 min on 16 vCPUs (AMD EPYC).", "r²SCAN DFPT Γ-point phonons, permittivity and Born charges with their ground state (16 atoms, 120 k-points, further k-points of its own for the field's response): 5.0 min on 16 vCPUs (AMD EPYC).", "Together these used 8.8 vCPU-hours."]}}